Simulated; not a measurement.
{"formula": "MnSb2S4", "space_group": "C2/m", "property": "effective masses", "method": {"name": "r²SCAN+rVV10 without spin–orbit coupling or phonons, as the bare bands' conductivity masses, averaged over each edge's carriers at 300 K", "program": "The DFT code and BoltzTraP2 26.3.1", "known_error": "We have no test on magnets, whose masses depend strongly on the functional."}, "notes": ["A carrier's mass is the harmonic mean over directions.", "The distance to the next band is the least at one k-point, among the states within 0.1 eV of the edge.", "The masses are averaged over magnetic domains.", "Spin–orbit coupling on its heavy atoms can change the masses markedly.", "The moments are held in their order, which a real crystal may have lost at 300 K. Another order, even of nearly the same energy, can halve or double a heavy mass.", "The remaining notes are on the crystal's structure and ground state.", "A crystal with this formula and space group has been made, but this one began from another, predicted structure, and needn't have the same arrangement of atoms.", "A non-collinear magnetic order, of which none was calculated, may be lower.", "Without a U, the gap in r²SCAN+rVV10 of a compound with moments on an open d shell can be several times too narrow.", "r²SCAN+rVV10 can choose the wrong magnetic order, or give one to a crystal that really has none."], "caution": "Some of these results are doubtful; see the notes after them.", "structure": {"cell": {"a": 12.422, "b": 3.788, "c": 7.92, "beta": 108.21}, "sites": [["Mn", "2a", 0, 0, 0], ["Sb", "4i", 0.2446, 0, 0.7578], ["S", "4i", 0.136, 0, 0.3152], ["S", "4i", 0.3776, 0, 0.0659]], "relaxed_in": "r²SCAN+rVV10", "starting_structure": "a guess, made by putting other elements into another crystal's structure, and relaxing or resizing it with learned potentials"}, "values": {"electron_mass_mₑ": 0.4, "electron_masses_by_direction_mₑ": {"along b": 0.23, "at 20° from c": 0.48, "along [101]": 0.9}, "electron_density_of_states_mass_mₑ": 0.46, "effective_density_of_conduction_states_at_300_K_per_cm3": 7.8e+18, "distance_to_the_next_conduction_band_of_its_spin_eV": 0.9, "hole_mass_mₑ": 1.0, "hole_masses_by_direction_mₑ": {"at 7° from a": 0.66, "along b": 0.83, "at 7° from the normal to the ab plane": 4.5}, "hole_density_of_states_mass_mₑ": 2.3, "effective_density_of_valence_states_at_300_K_per_cm3": 9e+19, "distance_to_the_next_valence_band_of_its_spin_eV": 0.15}, "ground_state": {"method": "r²SCAN+rVV10", "program": "dft", "energy_above_hull_meV_per_atom": 13, "magnetic_order": "antiferromagnetic"}, "notes_on_the_results": {"notes": ["The gap of these bands, 0.92 eV, is well under HSE06's, 1.69, so a light band's mass is probably too light.", "The magnetic cell is twice as large as the crystal's primitive cell. That folds the bands, so the next band can be the same one, brought from another wavevector.", "The remaining notes are on the crystal's structure and ground state.", "Another structure of this formula, a measured one (COD 9011491) in space group Pnma, lies 11 meV per atom below the crystal."]}, "run_times": {"this_property": ["r²SCAN+rVV10 single point with band energies, 5 runs (14 atoms, 120 k-points, spin-polarised): from 22 s (bands at 76 k-points) to 54 s (bands at 305 k-points) on 16 vCPUs (AMD EPYC), summing to 3.4 min.", "BoltzTraP2, band interpolation and Boltzmann transport (14 atoms, 6 bands, 614 irreducible k-points): 7 s on 4 vCPUs (AMD EPYC).", "Together these used 55 vCPU-minutes."]}}